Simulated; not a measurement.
{"formula": "Mg2Cu2SbAs", "space_group": "Pm", "property": "Bader charges", "method": {"name": "r²SCAN, with Bader's analysis of the density", "program": "our DFT code", "known_error": "In our tests on over 100 crystals, our DFT code's and VASP's mean charges of an element differed by 0.01 e in the median, and by about 0.3 e at most, in perchlorates, where our DFT code's match a calculation with all the electrons."}, "notes": ["Sites are numbered by element in the order of the structure's list, and are given only where an element's atoms differ by 0.05 e or more.", "A Bader charge is not an oxidation state: in a salt it's usually smaller, and in an alloy it also counts how the atoms share the space.", "Our own script averages the atoms' charges, and gives any maximum of the density on a bond between two like atoms of a non-metal or metalloid to those atoms.", "Electrons between the atoms, as in an electride, count as an atom's unless the density has a maximum there.", "The values leave out spin–orbit coupling."], "values": {"mean_charges_e": {"Mg": 1.62, "Cu": -0.56, "Sb": -0.97, "As": -1.16}, "charges_of_unlike_sites_e": {"Cu1": -0.52, "Cu2": -0.52, "Cu3": -0.63, "Cu4": -0.56, "Cu5": -0.53, "Cu6": -0.55, "Cu7": -0.55, "Cu8": -0.59, "Sb1": -0.99, "Sb2": -1.0, "Sb3": -0.98, "Sb4": -0.93, "As1": -1.17, "As2": -1.13, "As3": -1.18, "As4": -1.15}, "mean_basin_volumes_Å3": {"Mg": 6.2, "Cu": 17.9, "Sb": 33.0, "As": 28.9}}, "structure": {"cell": {"a": 10.445, "b": 4.276, "c": 10.448, "beta": 109.52}, "sites": [["Mg", "1a", 0, 0, 0], ["Mg", "1a", 0.2394, 0, 0.74], ["Mg", "1a", 0.485, 0, 0.4894], ["Mg", "1a", 0.7315, 0, 0.2488], ["Mg", "1b", 0.1212, 0.5, 0.3703], ["Mg", "1b", 0.3635, 0.5, 0.1231], ["Mg", "1b", 0.6056, 0.5, 0.8607], ["Mg", "1b", 0.8666, 0.5, 0.626], ["Cu", "1a", 0.2421, 0, 0.492], ["Cu", "1a", 0.4846, 0, 0.2462], ["Cu", "1a", 0.7389, 0, 0.994], ["Cu", "1a", 0.9962, 0, 0.7535], ["Cu", "1b", 0.1206, 0.5, 0.1225], ["Cu", "1b", 0.3547, 0.5, 0.8636], ["Cu", "1b", 0.6072, 0.5, 0.6096], ["Cu", "1b", 0.858, 0.5, 0.372], ["Sb", "1a", 0.4845, 0, 0.9919], ["Sb", "1a", 0.7371, 0, 0.7414], ["Sb", "1a", 0.9892, 0, 0.4969], ["Sb", "1b", 0.8651, 0.5, 0.1211], ["As", "1a", 0.2425, 0, 0.2464], ["As", "1b", 0.1163, 0.5, 0.874], ["As", "1b", 0.3617, 0.5, 0.6148], ["As", "1b", 0.6089, 0.5, 0.3678]], "relaxed_in": "r²SCAN", "starting_structure": "a calculated one from the Open Quantum Materials Database"}, "ground_state": {"method": "r²SCAN", "program": "our DFT code", "energy_above_hull_meV_per_atom": 65, "magnetic_order": "none"}, "run_times": {"this_property": ["Our DFT code, r²SCAN single point with Bader charges (24 atoms, 192 k-points): 80 s on 16 vCPUs (Intel Xeon)."]}}